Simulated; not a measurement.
{"formula": "CsNaMnCl6", "space_group": "P312", "property": "band gap", "method": {"name": "HSE06, without phonons or spin–orbit coupling", "program": "dft", "known_error": "In our tests on 44 magnetic insulators of 3d metals, HSE06 missed the measured gap, mostly an edge of absorption, by 0.7 eV on average, and was usually too wide."}, "notes": ["The least direct gap is taken within one spin.", "HSE06's band edges were sought on its k-mesh, at points where the ground state's bands lie at or near their edges, and where its own levels pointed to a narrower gap. So a place that symmetry doesn't fix is usually taken from those bands, and is only rough.", "Coordinates of k are in the reciprocal axes of the conventional cell.", "The remaining notes are on the crystal's structure and ground state.", "r²SCAN+U+rVV10 can choose the wrong magnetic order, or give one to a crystal that really has none."], "caution": "The crystal's structure or ground state is in some doubt; see the notes after the results.", "values": {"band_gap_eV": 2.4, "gap_type": "between opposite spins", "valence_top_at": "M", "conduction_bottom_at": "near k = (0.67, −0.33, 0.06)", "least_direct_gap_eV": 2.47, "least_direct_gap_at": "near k = (0.33, 0.28, 0)", "sizes_of_the_largest_moments_within_atomic_spheres_μB": {"Mn": 3.17}}, "structure": {"cell": {"a": 6.667, "c": 7.393}, "sites": [["Cs", "1a", 0, 0, 0], ["Na", "1d", "1/3", "2/3", 0.5], ["Mn", "1f", "2/3", "1/3", 0.5], ["Cl", "6l", 0.3917, 0.0499, 0.681]], "relaxed_in": "r²SCAN+U+rVV10 (U = 1.7 eV on Mn)", "starting_structure": "a calculated one from the Alexandria database"}, "ground_state": {"method": "r²SCAN+U+rVV10", "program": "dft", "energy_above_hull_meV_per_atom": 85, "band_gap_eV": 1.45, "magnetic_order": "ferromagnetic", "kind_of_order_is_decided_in_this_method": false}, "notes_on_the_results": {"notes": ["The valence top is in the minority spin, and the conduction bottom in the other.", "The remaining notes are on the crystal's structure and ground state.", "The magnetic order is undecided, since the lowest states are too close to rank with confidence."]}, "run_times": {"this_property": ["HSE06 single point with band energies (9 atoms, 3×3×3 k-mesh, bands at 7 k-points, spin-polarised): 54 s on 16 vCPUs (Intel Xeon)."]}}